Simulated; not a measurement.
{"formula": "Ag2AuSiTe4", "space_group": "I-42m", "property": "plasma frequency and Fermi velocity", "method": {"name": "r²SCAN+rVV10", "program": "The DFT code and BoltzTraP2 26.3.1", "known_error": "In our tests on 28 metals, its plasma frequencies missed the measured ones by 13% in the median and were mostly too high, most of all in the magnets Fe and FeSn, at 1.7 and 2.6 times the measured."}, "notes": ["BoltzTraP2 interpolated the bands from 288 irreducible k-points. The sums over the Fermi surface are at 300 K, without spin–orbit coupling. The plasma frequency is Drude's, unscreened. All electrons are taken to have one mean free path λ, which isn't calculated. Correlations that make electrons heavier are left out."], "structure": {"cell": {"a": 6.145, "c": 12.541}, "sites": [["Ag", "4d", 0, 0.5, 0.25], ["Au", "2a", 0, 0, 0], ["Si", "2b", 0, 0, 0.5], ["Te", "8i", 0.2375, 0.2375, 0.3821]], "relaxed_in": "r²SCAN+rVV10", "starting_structure": "a calculated one from the Alexandria database"}, "values": {"plasma_frequency_eV": 2.65, "rms_fermi_velocity_1e5_m_per_s": 3.48, "resistivity_times_mean_free_path_1e-16_ohm_m2": 26.6, "lowest_plasma_frequency_eV": 2.54, "highest_plasma_frequency_eV": 2.7, "resistivity_times_mean_free_path_along_best_axis_1e-16_ohm_m2": 24.5, "resistivity_times_mean_free_path_along_worst_axis_1e-16_ohm_m2": 32.4}, "ground_state": {"method": "r²SCAN+rVV10", "program": "dft", "energy_above_hull_meV_per_atom": 61, "magnetic_order": "none"}, "notes_on_the_results": {"notes": ["The plasma frequency is 2.70 eV in the ab plane and 2.54 along c, with a root mean square of 2.65. On their own k-mesh, these sums have 0.66 states per eV and atom at the Fermi level.", "The resistivity times λ is 24.5 × 10⁻¹⁶ Ω m² in the ab plane and 32.4 along c, with a harmonic mean of 26.6."]}, "run_times": {"this_property": ["r²SCAN+rVV10 single point with band energies (8 atoms, 200 k-points, bands at 46 k-points): 23 s on 4 vCPUs (AMD EPYC).", "r²SCAN+rVV10 single point with band energies, 4 runs (8 atoms, 200 k-points): from 13 s (bands at 89 k-points) to 31 s (bands at 320 k-points) on 16 vCPUs (AMD EPYC), summing to 97 s.", "BoltzTraP2, band interpolation and Boltzmann transport, 3 runs (8 atoms, 3 bands): from 3 s (46 irreducible k-points) to 3 s (288 irreducible k-points) on 4 vCPUs (AMD EPYC), summing to 9 s.", "Together these used 28 vCPU-minutes."]}}